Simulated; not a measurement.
{"formula": "GaSe", "space_group": "P6_3mc", "property": "point defect", "of": {"defect": "S on Se's site", "site": ["Se", "2a", 0, 0, 0.2137]}, "method": {"name": "HSE06 supercell at one k-point, with the atoms held where r²SCAN+rVV10 left them after a search in PBEsol, and corrected for its size", "program": "VASP 6.6.1, with our DFT code for the band gap and the permittivities, and pydefect 0.10.1 for the correction"}, "notes": ["VASP then ran HSE06 on one of the defect's structures and on the perfect cell, with the atoms held. Those are the states that were stable in r²SCAN or might become so, and the hybrid hasn't tested any other charge. The valence-band top is the perfect cell's highest level, moved by r²SCAN's step from its k-point to the true top, and the gap of 1.9 eV is HSE06's by our DFT code.", "An electron that might trap itself beside it wasn't sought. Only the nearest neighbours are listed, so longer bonds may be left out.", "The remaining notes are on the crystal's structure and ground state.", "The gap in r²SCAN+rVV10 is typically 20 to 30% too narrow, by our tests."], "caution": "Some of these results are doubtful; see the notes after them.", "structure": {"cell": {"a": 3.755, "c": 32.175}, "sites": [["Ga", "2a", 0, 0, 0], ["Ga", "2a", 0, 0, 0.0756], ["Ga", "2b", "1/3", "2/3", 0.2496], ["Ga", "2b", "1/3", "2/3", 0.3252], ["Se", "2a", 0, 0, 0.2137], ["Se", "2a", 0, 0, 0.3612], ["Se", "2b", "1/3", "2/3", 0.464], ["Se", "2b", "1/3", "2/3", 0.6116]], "relaxed_in": "r²SCAN+rVV10", "starting_structure": "a measured one from the Crystallography Open Database"}, "values": {"host_band_gap_eV": 1.86, "stable_charges": [0], "transition_levels": []}, "ground_state": {"method": "r²SCAN+rVV10", "program": "our DFT code", "energy_above_hull_meV_per_atom": 0, "magnetic_order": "none"}, "notes_on_the_results": {"notes": ["Charges from +2 to −2 were calculated, in a supercell of 144 atoms whose images lie 11.3 Å apart. There, at one mean-value k-point, away from Γ, VASP relaxed 16 defect structures with PBEsol, and then, with r²SCAN+rVV10, the best at each charge that the defect held. A relaxation stops, often at its first step in the second functional, once it is predicted to gain under 4 meV more in the first or 8 meV in the second, and that gain is counted. One that runs out of steps may have up to 50 meV left. The size correction (after Kumagai and Oba) uses a static permittivity taken as 6.0 to 10.3 by axis. In our DFT code's perturbation theory with r²SCAN a polar vibration is too near zero in frequency to fix the permittivity, and that vibration is taken as real and very soft. Of three sites it is on the one that is lowest at a charge of 0, by 0.00 and 0.00 eV in PBEsol. Its other charges were started only there, and on another site its levels may differ. Of the four sites that Se has, only three were calculated.", "The defect is neutral at every Fermi level, with no level found in the gap. No positive state was found to be stable in the gap. No negative state was found to be stable in the gap.", "Counting from the valence-band top, the study from r²SCAN+rVV10's energies, in the same gap, has no level in the gap.", "At a charge of 0, it has 3 Ga at 2.36 Å, where Se had 3 Ga at 2.46 Å."], "on_the_method": {"known_error": "This sort of defect wasn't checked systematically, but donors' levels deeper than 0.1 eV were 0.3 eV from measured ones on average, and anion vacancies' 0.5 eV."}}, "run_times": {"this_property": ["Our DFT code, r²SCAN single point, 2 runs (16 atoms): 11 s (36 k-points) and 18 s (200 k-points) on 4 vCPUs (AMD EPYC).", "Our DFT code, r²SCAN single point with band energies, 2 runs (16 atoms, 36 k-points): 21 s (bands at 42 k-points) and 29 s (bands at 3 k-points) on 4 vCPUs.", "Our DFT code, HSE06 single point with band energies (16 atoms, 49 k-points, bands at 3 k-points): 3.7 min on 16 vCPUs (Intel Xeon).", "Our DFT code, r²SCAN single point with band energies (16 atoms, 64 k-points, bands at 4 k-points): 18 s on 4 vCPUs (Intel Xeon 6975P-C).", "Our DFT code, r²SCAN DFPT Γ-point phonons, permittivity and Born charges with their ground state (16 atoms, 64 k-points, 288-point k-mesh for the density and further k-points of its own for the field's response): 3.0 min on 16 vCPUs (AMD EPYC).", "pydefect, finite-size charge corrections, 11 runs: 2 to 4 s each on 4 vCPUs (Intel Xeon), summing to 27 s.", "Its runs, timed or not, include those on the perfect crystal, and the semilocal search for the defect's structures."]}}